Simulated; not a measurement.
{"formula": "HfTiO4", "space_group": "Cmmm", "property": "surface energy and band edges", "of": {"face": "(1 0 0)", "termination": "O, with HfTiO2 at 1.36 Å beneath it as cut"}, "method": {"name": "r²SCAN on a slab, with HSE06 for the band edges that are marked so", "program": "dft", "known_error": "In our tests on ten faces, ionisation energies were on average 0.4 eV off in HSE06 and 0.8 in r²SCAN, and up to 1.1 and 1.7 too low (MgO), and seven faces' affinities 0.3 and 0.4 eV off on average, and up to 0.9 and 1.2; the surface energy is untested."}, "notes": ["The cut breaks 9.6 Ti–O (1.96 Å) bonds per nm², for the two new faces together.", "The slab is bare and stoichiometric. A learned potential (PET-OMat) chose its cut and starting positions, from which r²SCAN relaxed it, with its middle held. A reconstruction may have been missed.", "The values leave out spin–orbit coupling.", "The remaining notes are on the crystal's structure and ground state.", "The gap in r²SCAN is typically 20 to 30% too narrow, by our tests."], "caution": "Some of these results are doubtful; see the notes after them.", "values": {"surface_energy_J_per_m2": 1.02, "ionisation_energy_eV": 7.9, "electron_affinity_eV": 5.36, "ionisation_energy_hse06_eV": 8.7, "electron_affinity_hse06_eV": 4.96, "gap_at_face_eV": 2.54, "tensile_surface_stress_averaged_over_directions_N_per_m": 1.5, "outer_atoms_move_out_from_slab_middle_A": {"O": 0.05}}, "structure": {"cell": {"a": 6.633, "b": 6.692, "c": 3.101}, "sites": [["Hf", "2a", 0, 0, 0], ["Ti", "2c", 0.5, 0, 0.5], ["O", "4h", 0.205, 0, 0.5], ["O", "4i", 0, 0.3129, 0]], "relaxed_in": "r²SCAN", "starting_structure": "a calculated one from the Alexandria database", "slab": {"atoms": 42, "thickness_A": 23.2, "surface_cell": {"a": 3.1, "b": 6.69, "gamma": 90.0}}}, "ground_state": {"method": "r²SCAN", "program": "dft", "energy_above_hull_meV_per_atom": 61, "magnetic_order": "none"}, "notes_on_the_results": {"notes": ["The surface energy isn't converged with thickness: a thinner slab gives 1.18 J/m².", "Relaxed in a learned potential, the crystal itself gains a little by distorting, which may have lowered this surface energy by up to 0.08 J/m².", "The surface stress isn't converged with thickness: a thinner slab gives 1.0 N/m.", "The remaining notes are on the crystal's structure and ground state.", "Another structure of this formula, one from the Materials Project in space group P1, lies 32 meV per atom below the crystal."]}, "run_times": {"this_property": ["The learned potential PET-OMat, first guess at the structure, which DFT may not use (6 atoms): 9 s on 4 vCPUs (AMD EPYC).", "The learned potential PET-OMat, screening and relaxations of candidate slabs, 3 runs (at most 128 atoms): from 52 s (1 face) to 6.0 min (13 faces) on 16 vCPUs, summing to 7.8 min.", "r²SCAN relaxation in a fixed cell, 6 runs (cell with vacuum): from 8 s (30 atoms, 18 k-points, 5 steps) to 21 s (30 atoms, 24 k-points, 7 steps) on 16 vCPUs, summing to 91 s.", "r²SCAN single point, 10 runs: from 6 s (6 atoms, 224 k-points) to 29 s (42 atoms, 21 k-points, cell with vacuum) on 4 vCPUs (AMD EPYC), summing to 2.7 min.", "r²SCAN single point, 3 runs (cell with vacuum): from 11 s to 14 s (both of those: 30 atoms, 35 k-points) on 16 vCPUs (AMD EPYC), summing to 39 s.", "r²SCAN single point with band energies, 3 runs (cell with vacuum): from 19 s (42 atoms, 21 k-points, bands at 28 k-points) to 32 s (30 atoms, 35 k-points, bands at 37 k-points) on 16 vCPUs (AMD EPYC), summing to 73 s.", "r²SCAN single point with band energies, 2 runs (6 atoms, bands at 1 k-point): 6 s (128 k-points) and 6 s (147 k-points) on 4 vCPUs (AMD EPYC).", "HSE06 single point with band energies (6 atoms, 128 k-points, bands at 1 k-point): 6 s on 16 vCPUs (AMD EPYC).", "HSE06 single point, 3 runs (cell with vacuum): from 16 s (18 atoms, 12 k-points) to 22 s (30 atoms, 8 k-points) on 16 vCPUs (AMD EPYC), summing to 58 s.", "Together these used 3.5 vCPU-hours.", "These runs were for 3 cuts of its faces together."]}}